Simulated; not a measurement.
{"formula": "LaNiCu2", "space_group": "P-1", "property": "relaxed structure and formation energy", "method": {"name": "r²SCAN", "program": "dft", "known_error": "On alloys and other crystals with few anions or none in our tests, it missed measured formation enthalpies by 0.05 eV per atom and volumes by 1.5% on average. Its competing phases and elements may have used one too. Put on one zero, their energies agreed within 0.13 meV per atom in nine of ten, but about one magnetic run in fifty ended in another state."}, "notes": ["A learned potential took the relaxation's first steps, and DFT finished it. No distortion of lower symmetry was looked for, except any that an order of spins or orbitals brings, so the crystal may be unstable against one.", "The hull is built from a list of measured and predicted phases of these elements, in the same method. Most of those were relaxed by a learned potential and then loosely by DFT, which in a few left the potential's cell as it was.", "In our tests the cohesive energies of 22 transition metals missed by 0.4 eV per atom on average, and a compound carries its elements' errors in proportion.", "The states at the Fermi level are averaged over about 0.1 eV.", "A label such as Cu1 counts that element's sites, in the structure's order.", "The formation energy is relative to double hcp La, ferromagnetic fcc Ni and fcc Cu.", "Our list of phases has no other structure of this formula, so none was compared."], "values": {"formation_energy_eV_per_atom": -0.189, "energy_above_hull_meV_per_atom": 21, "cohesive_energy_eV_per_atom": 4.28, "band_gap_eV": 0.0, "states_at_fermi_level_per_eV_per_atom": 0.52, "unenhanced_sommerfeld_coefficient_mJ_per_K2_per_mol_of_atoms": 1.22, "density_g_per_cm3": 7.91, "volume_Å3_per_atom": 17.04, "magnetic_order": "none", "dimensions_of_bonding": 3, "is_polar": false, "nearest_neighbours_Å": {"Ni–Ni": 2.4, "Ni–Cu": 2.46, "La–Ni": 2.92}, "neighbours": {"La": "4 Ni at 2.92 to 3.01 Å, 8 Cu at 2.96 to 3.18 Å and 3 La (2 at 3.65 and 1 at 3.77 Å)", "Ni": "2 Ni at 2.40 and 2.42 Å, 4 Cu (1 at 2.46, 2 at 2.50 and 1 at 2.54 Å) and 4 La at 2.92 to 3.01 Å", "Cu1": "2 Ni at 2.50 and 2.54 Å, 4 Cu at 2.52 to 2.84 Å and 4 La at 3.01 to 3.18 Å", "Cu2": "2 Ni at 2.46 and 2.50 Å, 4 Cu at 2.52 to 2.84 Å and 4 La (1 at 2.96, 2 at 3.05 and 1 at 3.08 Å)"}, "lowest_mixture_of_other_formulas": [{"formula": "LaNi2Cu3", "space_group": "P6/mmm", "share_of_atoms": 0.477, "formation_energy_eV_per_atom": -0.204, "structure_is_from": "the Materials Project"}, {"formula": "LaCu2", "space_group": "P6/mmm", "share_of_atoms": 0.392, "formation_energy_eV_per_atom": -0.195, "structure_is_from": "the Materials Project"}, {"formula": "La7Ni16", "space_group": "I-42m", "share_of_atoms": 0.131, "formation_energy_eV_per_atom": -0.278, "structure_is_from": "the Materials Project"}], "energy_above_that_mixture_meV_per_atom": 21}, "structure": {"cell": {"a": 4.816, "b": 5.232, "c": 6.552, "alpha": 95.61, "beta": 106, "gamma": 117.13}, "sites": [["La", "2i", 0.126, 0.4192, 0.2744], ["Ni", "2i", 0.2417, 0.9938, 0.4897], ["Cu", "2i", 0.2714, 0.2499, 0.852], ["Cu", "2i", 0.3982, 0.0229, 0.1616]], "relaxed_in": "r²SCAN", "before_relaxation": {"source": "a calculated one from the Alexandria database", "space_group": "P-1", "cell": {"a": 4.884, "b": 5.239, "c": 6.617, "alpha": 95.64, "beta": 105.82, "gamma": 117.42}, "sites": [["La", "2i", 0.1286, 0.4192, 0.2759], ["Ni", "2i", 0.2431, 0.9949, 0.491], ["Cu", "2i", 0.2697, 0.2564, 0.8504], ["Cu", "2i", 0.4, 0.0262, 0.1612]]}}, "notes_on_the_results": {"notes": ["The relaxed crystal is itself among the listed phases, one from Alexandria.", "No lower state came from starting with parallel or opposed spins."]}, "run_times": {"relaxation_and_ground_state": ["The learned potential PET-OMat, first guess at the structure, which DFT may not use (8 atoms): 12 s on 4 vCPUs (AMD EPYC).", "r²SCAN single point, 3 runs (8 atoms): from 18 s (256 k-points, light settings) to 44 s (80 k-points, spin-polarised) on 4 vCPUs (AMD EPYC), summing to 91 s.", "r²SCAN single point, 9 runs: from 7 s (8 atoms, 252 k-points, spin-polarised, light settings) to 30 s (16 atoms, 126 k-points, spin-polarised, light settings) on 16 vCPUs (AMD EPYC), summing to 3.0 min.", "r²SCAN relaxation (8 atoms, 320 k-points, 6 steps): 20 s on 16 vCPUs (AMD EPYC).", "r²SCAN single point with band energies (8 atoms, 378 k-points, bands at 868 k-points): 26 s on 16 vCPUs (AMD EPYC).", "Together these used 66 vCPU-minutes."]}}